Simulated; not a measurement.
{"capacitor": "A film of polar (Pca2₁) HfO₂ (001), 8 cation planes thick, at the polar bulk's lattice, between N-ended HfN(111) electrodes", "model": "It's a periodic stack at 0 K, which starts as one domain with abrupt, coherent interfaces, though the search may move their outermost anions. One slab of the electrode joins the film's top to the next image's bottom, which shorts the capacitor. The cell's area is 78.5 Å², each plane has 6 of the film's cations, and the electrodes are strained onto it. Unless a change is named, the film starts stoichiometric, with each face ending in half of a plane of O, one for each outermost cation. Polarisation is counted from the cubic fluorite's, with every O kept between its two planes of cations.", "method": "Plane-wave PAW DFT in VASP 6.6.1 at 520 eV, with 2 irreducible k-points, Gaussian smearing of 0.15 eV and no spin. For each face the learned potential PET-MAD proposed structures, from a basin-hopping search of the registry and the outermost atoms' places, at one orientation of the electrode. Where it found several low ones, they were ranked by three DFT steps each, in a film of 6 cation planes whose middle was held as in the bulk. The whole stack's atoms and its third cell vector were then relaxed in r²SCAN+rVV10, with PET-MAD proposing the steps. Every other method is a single point on that structure. A barrier is the distance from the Fermi level to the film's band edge, extrapolated to its outermost cations along the straight line of the electrostatic potential at its middle's atoms, whose slope is the field. In a polar (001) fluorite that line is fitted with a tail from each face, which falls to 31% a plane, so its field is the one that the middle would have without the faces' distortions. r²SCAN+rVV10's edges are those of a crystal that repeats the film's middle, on a Γ-centred mesh and without spin–orbit coupling. Each other method's edges are those, moved by its difference from r²SCAN+rVV10 in the bulk. r²SCAN+rVV10, PBEsol, LDA and RPBE, whose gaps are too small, are each self-consistent in the whole stack, as is TASK, whose gap is wider. The values with HSE06's edges keep r²SCAN+rVV10's potential and Fermi level in the stack. The polarisation is the Berry phase of the crystal that repeats the middle, and the displacement field adds the electrons' response to the film's field, by PBEsol's optical permittivity. A layer's offset is null where it lacks a fifth or more of the bulk's anions. A contact is a pair within 1.2 times the sum of its covalent radii, and isn't a bond where anions lie between two metals.", "known_errors": "These ideal interfaces miss our marks against measured ones, which are rough, oxidised and full of defects. Our 52 barriers with HSE06's edges are a mean of 0.6 eV (28%) off, counting three that we couldn't calculate as wholly wrong, and their changes between electrodes 0.47 eV (94%), with 71% of signs right. In GaN the Fermi level always came out too near the valence band, by up to 1.2 eV. In our own tests, HSE06 in the whole stack differed from its edges alone by a mean of 0.15 eV, and by up to 0.7 (25%). An electrode twice as thick moved two stacks' barriers by up to 0.07 eV (3%), and Quantum ESPRESSO matched VASP's PBEsol barriers to a mean of 0.01 eV (under 1%). The barriers' changes on switching also miss our mark. Eight are a mean of 0.7 eV (130%) from measured ones, which is worse than guessing no change. SrRuO₃'s screening length on BaTiO₃ is 2.1 and 3.4 times two measured ones. An electrode twice as thick moved two stacks' changes by 0.05 eV (14 and 10%). Faces of nearly the same energy can have very different barriers, and the search can miss a lower one. Between HfO₂, Hf₀.₅Zr₀.₅O₂ and ZrO₂ on one electrode, beyond the usual shift between those films, 30% of the barriers differed by over 0.25 eV (14% of their mean), and the worst by 2.5 eV, which can reverse the change on switching. So such a difference may come from the face that was found, and not from the film or electrode.", "numerical_checks": "The relaxation took 8 DFT points, and left a largest force of 0.017 eV/Å. With the faces' tails fitted, r²SCAN+rVV10's voltage across the film, as the top's barrier less the bottom's, is 0.29 V, where a plain line gives -0.24. A single point with spin ended with no moment over 0.05 µB. A finer k-mesh moves PBEsol's barriers by up to 0.011 eV (0.2% of its gap), and the voltage across the film from 0.312 to 0.293 V (by 6%).", "doubts": ["The electrode is strained by up to 5.8%."], "the_film's_bulk": {"lattice": "stress-free", "atoms_in_its_cell": 12, "that_cell's_r²SCAN+rVV10_edges_A": [5.221, 5.012, 5.035], "angles_deg": [90.0, 90.0, 90.0], "gaps_eV": {"r²SCAN+rVV10": 4.95, "PBEsol": 4.36, "LDA": 4.28, "RPBE": 4.54, "TASK": 5.82, "HSE06": 6.12}, "the_polar_phase's_r²SCAN+rVV10_polarisation_across_the_film_uC_per_cm2": 54.8, "its_PBEsol_optical_permittivity": 5.0}, "the_electrodes": {"crystal": "rock-salt HfN", "face": "N-ended HfN(111)", "r²SCAN+rVV10_bulk_a_b_c_A": [4.513, 4.513, 4.513], "principal_strains_to_fit_the_film_percent": [-5.5, -5.8], "atomic_planes": 11, "atoms_in_its_first_plane": {"N": 10}}, "on_switching": {"about": "The downward state is the upward one inverted. Each polarity has its own lowest interfaces, so these include any change in their bonding or registry, which a real electrode may not follow. The effective screening length is ε₀ times the barrier's change over the displacement field's, and is negative where that bonding outweighs the imperfect screening.", "either_electrode": {"electron_barrier_with_the_polarisation_pointing_away_less_towards_it_eV": {"r²SCAN+rVV10": -0.29, "PBEsol": -0.31, "LDA": -0.29, "RPBE": -0.3, "TASK": -0.25, "the_methods_agree_in_sign": "yes", "PBEsol_on_a_finer_k-mesh": -0.29}, "r²SCAN+rVV10_effective_screening_length_A": -0.021}}, "polarised_upwards": {"outcome": "It stays polar, with 106% of the bulk's polarisation across its middle.", "between_the_outermost_cation_planes_A": 17.49, "barriers_at_the_bottom_and_top_eV": {"HSE06's edges on r²SCAN+rVV10's line-up": {"for_electrons": [2.74, 3.02], "for_holes": [3.47, 3.19]}, "r²SCAN+rVV10": {"for_electrons": [2.31, 2.6], "for_holes": [2.72, 2.44]}, "PBEsol": {"for_electrons": [2.09, 2.41], "for_holes": [2.36, 2.05]}, "LDA": {"for_electrons": [2.05, 2.35], "for_holes": [2.32, 2.02]}, "RPBE": {"for_electrons": [2.19, 2.49], "for_holes": [2.45, 2.15]}, "TASK": {"for_electrons": [2.73, 2.98], "for_holes": [3.18, 2.93]}, "PBEsol_on_a_finer_k-mesh": {"for_electrons": [2.1, 2.39], "for_holes": [2.35, 2.06]}}, "upward_field_in_the_film_MV_per_cm": {"r²SCAN+rVV10": 1.6, "PBEsol": 1.8, "LDA": 1.7, "RPBE": 1.7, "TASK": 1.4}, "r²SCAN+rVV10_in_the_middle": {"upward_polarisation_of_its_structure_at_no_field_uC_per_cm2": 58.1, "upward_displacement_field_uC_per_cm2": 58.8, "strain_across_the_film_percent": -0.6}, "r²SCAN+rVV10_cation_planes_from_the_bottom": {"height_A": [0.0, 2.49, 5.03, 7.54, 10.05, 12.54, 14.97, 17.49], "cations'_offset_above_their_layer's_anions_A": [null, 0.28, 0.31, 0.31, 0.32, 0.33, 0.31, null], "that_offset_in_the_bulk_A": [0.29, 0.29, 0.29, 0.29, 0.29, 0.29, 0.29, 0.29], "states_at_the_Fermi_level_per_eV_and_cation": [0.0006, 1.7e-05, 2.1e-06, 4.4e-07, 3.6e-06, 3.8e-05, 0.00054, 0.014], "nearest_phase_of_each_pair_of_neighbouring_layers": ["polar upwards", "polar upwards", "polar upwards", "polar upwards", "polar upwards", "polar upwards, but distorted", "polar upwards, but distorted"], "cations'_mean_Bader_charge_e": [2.59, 2.65, 2.65, 2.66, 2.66, 2.66, 2.64, 2.53]}, "r²SCAN+rVV10_interfaces": {"bottom": {"outermost_cations_to_the_electrode's_first_plane_A": 3.72, "that_plane's_buckling_A": 2.45, "outermost_non-metals'_heights_beyond_those_cations_A": {"O": [1.19, 1.34, 1.36, 1.38, 1.49, 1.65]}, "contacts_from_the_film_to_the_electrode": [{"pair": "O–Hf", "per_nm2": 7.6, "shortest_and_mean_A": [1.98, 2.09]}, {"pair": "Hf–N", "per_nm2": 2.5, "shortest_and_mean_A": [2.07, 2.5]}, {"pair": "Hf–Hf", "per_nm2": 14.0, "shortest_and_mean_A": [3.09, 3.75]}], "the_film_is_reconstructed_here": "Its atoms under the outermost cations lie up to 0.6 Å from the bulk's sites.", "Bader_charge_of_the_electrode's_nearer_half_e_per_nm2": 2.57, "outermost_non-metals'_mean_Bader_charges_e": {"O": -1.3}, "search": "PET-MAD relaxed 192 structures, and DFT tried 4. In J/m² over the chosen one they had 0.00, 0.14, 0.16, 0.27 in r²SCAN+rVV10, roughly, and 0.00, 0.10, 0.11, 0.19 on PET-MAD."}, "top": {"outermost_cations_to_the_electrode's_first_plane_A": 2.37, "that_plane's_buckling_A": 1.43, "outermost_non-metals'_heights_beyond_those_cations_A": {"O": [0.06, 0.06, 0.13, 0.13, 0.28, 0.28]}, "contacts_from_the_film_to_the_electrode": [{"pair": "O–Hf", "per_nm2": 7.6, "shortest_and_mean_A": [2.07, 2.28]}, {"pair": "Hf–N", "per_nm2": 7.6, "shortest_and_mean_A": [2.11, 2.14]}, {"pair": "Hf–Hf", "per_nm2": 30.6, "shortest_and_mean_A": [2.89, 3.61]}], "the_film_is_reconstructed_here": "Its atoms under the outermost cations lie up to 0.8 Å from the bulk's sites.", "Bader_charge_of_the_electrode's_nearer_half_e_per_nm2": -1.9, "outermost_non-metals'_mean_Bader_charges_e": {"O": -1.28}, "search": "PET-MAD relaxed 192 structures, and DFT tried 4. In J/m² over the chosen one they had 0.50, 0.50, 0.00, 0.18 in r²SCAN+rVV10, roughly, and -0.06, -0.02, 0.00, 0.12 on PET-MAD."}}, "r²SCAN+rVV10_structure": {"formula": "O96Hf98N60", "cell_A": [[5.221, 0.0, 0.0], [0.0, 15.035, 0.0], [0.05, 1.013, 37.309]], "only_these_atoms_are_printed": "those from 0.7 Å inside the outermost cations' planes to 3.7 Å outside", "atoms_x_y_z_A": "Hf 4.11 1.00 -3.36; Hf 2.19 9.58 -3.32; Hf 1.77 3.35 -2.90; Hf 4.22 12.64 -2.77; Hf 1.62 14.43 -2.72; N 2.37 1.39 -2.46; N 4.95 14.79 -1.85; O 4.68 11.09 -1.65; O 2.51 13.14 -1.49; O 3.61 6.54 -1.38; O 3.38 3.73 -1.36; O 1.65 9.14 -1.34; O 0.89 3.95 -1.19; Hf 4.60 5.10 -0.41; Hf 2.47 7.55 -0.15; Hf 0.03 10.00 -0.10; Hf 2.34 2.85 0.09; Hf 4.94 0.14 0.18; O 0.79 6.53 0.36; Hf 2.44 12.56 0.39; O 0.62 1.78 0.67; O 3.19 1.02 0.67; Hf 0.09 2.32 17.12; Hf 2.70 5.27 17.13; Hf 0.07 12.40 17.53; Hf 2.68 10.22 17.53; O 2.07 12.13 17.54; O 4.68 10.50 17.54; O 4.09 0.86 17.61; O 1.48 6.73 17.62; O 1.68 1.35 17.77; O 4.29 6.24 17.77; Hf 2.58 14.55 17.80; Hf 5.19 8.08 17.80; Hf 2.98 2.56 18.83; Hf 0.37 5.03 18.83; N 2.40 4.52 19.10; N 5.02 3.07 19.10; N 4.93 12.22 19.67; N 2.32 10.39 19.67; N 2.31 13.87 19.78; N 4.92 8.75 19.79; N 4.89 0.44 20.20; N 2.27 7.14 20.21; N 4.88 5.58 20.52; N 2.27 2.00 20.52; Hf 0.51 10.51 20.79; Hf 3.13 12.12 20.79; Hf 0.51 13.80 20.92; Hf 3.11 8.82 20.93; Hf 0.34 2.20 20.99; Hf 2.94 5.39 21.00"}}, "notes_on_the_results": {"doubts": ["In this stack, the bottom electrode's planes 1 and 2, counted from the film, rearranged, with atoms up to 1.2 Å (rms) from its crystal's sites.", "In this stack, the top electrode's planes 1 and 2, counted from the film, rearranged, with atoms up to 1.0 Å (rms) from its crystal's sites."]}, "run_times": ["r²SCAN+rVV10 relaxation of the film's bulk crystal in VASP (12 atoms): 678 s on 32 vCPUs (AMD EPYC).", "r²SCAN+rVV10, PBEsol, LDA, RPBE, TASK band edges of the film's bulk crystal in VASP (12 atoms): 100 s on 32 vCPUs (AMD EPYC).", "HSE06 band edges of the film's bulk crystal in VASP (12 atoms): 1,671 s on 32 vCPUs (AMD EPYC).", "r²SCAN+rVV10 Berry phases and PBEsol optical permittivity of the film's bulk crystal in VASP (12 atoms): 1,045 s on 32 vCPUs (AMD EPYC).", "r²SCAN+rVV10 relaxation of an electrode's bulk crystal in VASP (8 atoms): 1,082 s on 16 vCPUs (AMD EPYC).", "search for an interface's structure with the learned potential PET-MAD, 2 runs (182 atoms): 1,225 to 1,541 s each on 32 vCPUs (AMD EPYC, Intel Xeon).", "first relaxation of a capacitor with the learned potential PET-MAD, 8 runs (218 to 254 atoms): 22 to 31 s each on 8 vCPUs (AMD EPYC).", "r²SCAN+rVV10 relaxation of a capacitor in VASP, with steps from PET-MAD, 9 runs (218 to 254 atoms): 5,006 to 13,755 s each on 32 vCPUs (AMD EPYC, Intel Xeon).", "r²SCAN+rVV10 single point of a capacitor in VASP, with Bader charges by critic2 (254 atoms): 2,587 s on 32 vCPUs (AMD EPYC).", "PBEsol, LDA, RPBE single points of a capacitor in VASP (254 atoms): 3,528 s on 32 vCPUs (AMD EPYC).", "PBEsol single point of a capacitor in VASP (254 atoms): 4,918 s on 32 vCPUs (AMD EPYC).", "r²SCAN+rVV10 single point of a capacitor with spin in VASP (254 atoms): 7,805 s on 32 vCPUs (AMD EPYC).", "TASK single point of a capacitor in VASP (254 atoms): 2,529 s on 32 vCPUs (AMD EPYC).", "r²SCAN+rVV10 band edges and Berry phase of a crystal that repeats the film's middle in VASP (12 atoms): 164 s on 32 vCPUs (AMD EPYC)."]}